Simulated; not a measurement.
{"formula": "KLi2AsSe4", "space_group": "I-42m", "property": "refractive index and optical absorption", "method": {"name": "r²SCAN+rVV10 by independent particles, moved to HSE06's gap, without excitons, local fields, phonons or spin–orbit coupling", "program": "dft", "known_error": "In our tests on 54 crystals with direct gaps over 1.2 eV, it missed the refractive index measured below the gap by 3% on average, while Abbe numbers were about a quarter too high, and absorption near the edge was often only half the measured."}, "notes": ["The onsets share the error of HSE06's gap. In our tests on 150 semiconductors to which it gave 1 to 4 eV, HSE06 missed the measured gap by 0.3 eV on average, and was up to about 1 eV too narrow in ionic ones.", "Coordinates of k are in the reciprocal axes of the conventional cell.", "The remaining notes are on the crystal's structure and ground state.", "The gap in r²SCAN+rVV10 is typically 20 to 30% too narrow, by our tests."], "caution": "Some of these results are doubtful; see the notes after them.", "values": {"refractive_index_at_long_wavelengths": 2.29, "electronic_permittivity": 5.25, "refractive_index_at_589_nm": 2.47, "refractive_index_at_589_nm_by_polarisation": {"across c": 2.5, "along c": 2.41}, "birefringence_at_long_wavelengths": 0.07, "birefringence_at_589_nm": 0.087, "abbe_number": null, "onset_of_direct_absorption_at_1_per_μm_eV": 2.7, "onset_above_band_gap_eV": 0.9, "onset_of_direct_absorption_at_10_per_μm_eV": 3.14, "direct_absorption_at_589_nm_per_μm": 0.086, "efficiency_of_an_ideal_solar_cell_0.5_μm_thick_by_direct_absorption_percent": 8.4}, "structure": {"cell": {"a": 6.912, "c": 8.443}, "sites": [["K", "2a", 0, 0, 0], ["Li", "4d", 0, 0.5, 0.25], ["As", "2b", 0, 0, 0.5], ["Se", "8i", 0.1954, 0.1954, 0.343]], "relaxed_in": "r²SCAN+rVV10", "starting_structure": "a calculated one from the Alexandria database"}, "ground_state": {"method": "r²SCAN+rVV10", "program": "dft", "energy_above_hull_meV_per_atom": 0, "magnetic_order": "none"}, "notes_on_the_results": {"notes": ["Every transition is moved up by 0.63 eV, which makes the least direct gap 1.79 eV, as in HSE06. That is also its band gap.", "The transition across r²SCAN+rVV10's least direct gap, at the zone-boundary point k = (0, 0, 1), is forbidden or nearly so: its Kane energy 2|p|²/m is under 0.01 eV. The first transition at that point whose mean Kane energy is 1 eV or more lies 2.54 eV higher.", "Direct absorption that is under 1 per μm, but can still matter in a thick piece, begins at the least direct gap of 1.79 eV.", "The polarisations' onsets lie close together: their spread, from where one reaches 1 per μm to where all do, is 0.04 eV.", "Up to 9 eV, the mean ε₂, smoothed by 0.1 eV, has peaks of 6.4 at 3.7 eV, 7.6 at 5.8 eV, 7.8 at 6.4 eV and 6.7 at 8.5 eV.", "Light of 589 nm lies above the direct gap, so the index there is the real part of a complex one, which we haven't tested and which can change fast with the wavelength. The mean index rises by 0.1789 from 656 to 486 nm, for an Abbe number of 8.2, which doesn't count, since the crystal absorbs at or near those wavelengths.", "Sunlight (AM1.5G) offers 19.9 mA/cm² above the band gap of 1.79 eV, of which a film 500 nm thick on a mirror, with no reflection at its front, absorbs 6.2. With only the radiative loss of a perfect absorber with that gap, a film's efficiency would be 8.4%."]}, "run_times": {"this_property": ["HSE06 single point with band energies (8 atoms, 5×5×5 k-mesh, bands at 3 k-points): 31 s on 16 vCPUs (Intel Xeon).", "r²SCAN+rVV10 single point with independent-particle optics (8 atoms, 5×5×5 k-mesh, 85 bands, k·p interpolation between the k-points): 66 s on 4 vCPUs (Intel Xeon).", "r²SCAN+rVV10 single point with independent-particle optics (8 atoms, 5×5×5 k-mesh, 1 k-point for the optics, 13 empty bands): 23 s on 4 vCPUs (Intel Xeon).", "Together these used 14 vCPU-minutes."]}}